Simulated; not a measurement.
{"formula": "La2Mg12Pt7", "space_group": "P-6", "property": "electric field gradients and quadrupole couplings", "method": {"name": "r²SCAN", "program": "dft", "known_error": "In our tests on 74 crystals, 83 quadrupole couplings of various elements lay typically 10% from the measured ones, and within 25% four times in five, though small ones can be far off."}, "notes": ["Spin–orbit coupling is left out, which can move the gradients at and beside Pt. In our tests it moved some heavy elements' by next to nothing, and Bi's in Bi₂Se₃ by over half."], "caution": "Some of these results are doubtful; see the notes after them.", "values": {"sites": null}, "structure": {"cell": {"a": 10.843, "c": 4.083}, "sites": [["La", "1a", 0, 0, 0], ["La", "1d", "1/3", "2/3", 0.5], ["Mg", "3j", 0.0933, 0.381, 0], ["Mg", "3j", 0.391, 0.2206, 0], ["Mg", "3k", 0.0574, 0.7634, 0.5], ["Mg", "3k", 0.5388, 0.1174, 0.5], ["Pt", "1e", "2/3", "1/3", 0], ["Pt", "3j", 0.0853, 0.6215, 0], ["Pt", "3k", 0.2462, 0.0471, 0.5]], "relaxed_in": "r²SCAN", "starting_structure": "a calculated one from the Alexandria database"}, "ground_state": {"method": "r²SCAN", "program": "dft", "energy_above_hull_meV_per_atom": 5, "magnetic_order": "none"}, "notes_on_the_results": {"notes": ["The gradients are for atoms at rest. Vzz is the tensor's principal value of largest size, in 10²¹ V/m², and η its asymmetry. A site's number counts its element's sites in the structure's order. None is given as a value, since a gradient at Pt didn't settle.", "The gradient at Pt1 didn't settle, since its Vzz of about −0.83 changes by 0.51 on a coarser mesh of k-points.", "At Pt2, Vzz = −6.02 at right angles to c (towards a neighbouring Mg) and η = 0.35. A coarser mesh of k-points changes it by 12%.", "At Pt3, Vzz = −9.30 at right angles to c and η = 0.63. A coarser mesh of k-points changes it by 7%.", "By Löwdin's projections, Pt2's d orbitals hold 9.43 electrons, and dxy + dx²−y² − (dxz + dyz)/2 − dz² is −0.03, with z along the axis of Vzz; Pt3's d orbitals hold 9.44 electrons, and dxy + dx²−y² − (dxz + dyz)/2 − dz² is −0.03, with z along the axis of Vzz. These counts move charge from anions to cations, so they compare only between sites with like neighbours, and to about 0.03 electron. A positive imbalance makes Vzz more positive, but uneven p orbitals, which aren't counted, often outweigh it.", "Vzz at other sites: La1 −3.01, La2 −5.91, Mg1 −0.81 (with η = 0.82, so of unsure sign), Mg2 −1.07, Mg3 −0.55, Mg4 +0.71.", "At another element's site that isn't called unsure, a coarser mesh of k-points may change the gradient by up to a quarter, or by 0.04 × 10²¹ V/m² where it is small."]}, "run_times": {"this_property": ["r²SCAN single point with electric field gradients, 2 runs (21 atoms, 800 eV cutoff): 56 s (300 k-points) and 2.8 min (576 k-points) on 16 vCPUs (AMD EPYC).", "r²SCAN single point (21 atoms, 300 k-points): 31 s on 16 vCPUs (AMD EPYC).", "Together these used 67 vCPU-minutes."]}}